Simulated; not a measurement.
{"formula": "BaCoF4", "space_group": "Cc", "property": "relaxed structure and ground state", "method": {"name": "PBE+U (U = 3.32 eV on Co)", "program": "dft", "in_general": "The crystal is relaxed with density functional theory in a plane-wave PAW code, using PBE+U, with spin. That is PBE, a GGA functional, with Dudarev's U of 2.4 eV on V, 2.8 eV on Cr, 3.9 eV on Mn, 3.5 eV on Fe, 3.32 eV on Co, 6.2 eV on Ni, 4.38 eV on Mo and 6.2 eV on W. DFT starts from a learned potential's guess (PET-MAD or PET-OMat) where that lies near the starting structure, and from the starting structure too where the guess goes far. A few collinear magnetic orders are tried wherever a moment survives, and the relaxation keeps the starting symmetry unless such an order, or an order of the orbitals, lowers it. All this is at 0 K, for perfectly ordered crystals, without zero-point energy, spin–orbit coupling or long-range dispersion forces. Each U acts on the metal's d orbitals, made orthogonal to its neighbours' orbitals. The values are those that Wang et al. use (2021, Sci. Rep. 11, 15496), but we refitted V's, Cr's and Fe's to measured enthalpies, since theirs act on other orbitals and are too strong on these. With a U the d electrons can settle in several states, so the DFT code searches for the lowest within the cell. Where its orbitals have less symmetry than the crystal, the atoms are free to follow.", "caveats": ["The reference energies of O₂, F₂, Cl₂ and each metal with a U, and most values of U, were fitted to measured formation enthalpies, which may have included this crystal's."]}, "caution": "Some of these results are doubtful; see the notes after them.", "values": {"volume_Å3_per_atom": 15.72, "density_g_per_cm3": 4.79, "formation_energy_eV_per_atom": -3.274, "band_gap_eV": 3.64, "least_direct_gap_eV": 3.64, "magnetic_order": "antiferromagnetic", "net_spin_moment_μB_per_formula_unit": 0.0, "largest_atomic_spin_moment_μB": 2.59}, "structure": {"cell": {"a": 4.223, "b": 14.981, "c": 5.963, "beta": 90.04}, "sites": [["Ba", "4a", 0, 0.1497, 0], ["Co", "4a", 0.0022, 0.4142, 0.9523], ["F", "4a", 0.0006, 0.3385, 0.2332], ["F", "4a", 0.0026, 0.0794, 0.4375], ["F", "4a", 0.0069, 0.4687, 0.6266], ["F", "4a", 0.4979, 0.1999, 0.2611]], "relaxed_in": "PBE+U (U = 3.32 eV on Co)", "starting_structure": "a measured one from the Crystallography Open Database", "before_relaxation": {"space_group": "Cmc2_1", "cell": {"a": 4.217, "b": 14.657, "c": 5.866}, "sites": [["Ba", "4a", 0, 0.1476, 0], ["Co", "4a", 0, 0.4129, 0.0395], ["F", "4a", 0, 0.0796, 0.5461], ["F", "4a", 0, 0.3004, 0.2392], ["F", "4a", 0, 0.3332, 0.7642], ["F", "4a", 0, 0.4716, 0.3604]]}}, "measured": ["Measured at an unlisted temperature, in space group Cmc2_1: a = 4.217 Å, b = 14.657 Å and c = 5.866 Å (Kim et al., Journal of the American Chemical Society, 2010; COD 4103704). The relaxed volume is 4.0% larger. The relaxed crystal is less symmetric than the measured one: its cell's shape differs by strains of up to 1.2%, and its atoms are displaced by up to 0.08 Å."], "notes_on_the_results": {"notes": ["Relaxed BaCoF₄: space group Cc, which is within 0.1 Å of space group Cmc2_1, 12 atoms in the primitive cell, 15.72 Å³ per atom, 4.79 g/cm³", "The crystal began in space group Cmc2_1 with 12 atoms in the primitive cell, and lost some of that symmetry.", "Neighbours: Ba has 11 F at 2.65 to 3.52 Å [2 more F at 4.08 to 4.11 Å]. Co has 6 F at 2.02 to 2.12 Å [CoF₆ octahedron, angles 79 to 98°]. F1 has 1 Co at 2.02 Å and 3 Ba (2 at 2.65 and 1 at 3.15 Å). F2 has 2 Co at 2.11 and 2.12 Å (173° apart) and 3 Ba (1 at 2.81, 1 at 3.45 and 1 at 3.52 Å). F3 has 2 Co at 2.04 and 2.11 Å (143° apart) and 2 Ba at 2.84 and 2.88 Å. F4 has 1 Co at 2.05 Å and 3 Ba (1 at 2.67, 1 at 2.72 and 1 at 2.74 Å). The shortest Ba–Co distance is 3.55 Å and Co–Co 3.94 Å.", "Formation energy: −3.274 eV per atom, from bcc Ba (space group Im-3m), Co's fitted energy and F₂'s fitted energy.", "Magnetism: antiferromagnetic, with no net moment. Spins are opposed in all of the Co–Co pairs at 3.94 Å and in all at 4.22 Å. The pairs that F bridges at over 140° are Co–F–Co at 3.94 Å (143°) and 4.22 Å (173°), all opposed. The moments within atomic spheres, whose radii are about 0.4 of each atom's shortest bond and so grow with it, are Co ±2.59, F4 ±0.03, F1 ±0.03 μB.", "This is the lowest state found from ten collinear starts. On the structure relaxed from parallel spins, rougher runs with fewer k-points give the states these energies in meV per Co, by the share of Co–Co pairs that are opposed: this order (all at 3.94 Å, all at 4.23 Å and half at 6.13 Å), −23; half at 3.94 Å, all at 4.23 Å and half at 6.13 Å, −19.1; none at 3.94 Å, all at 4.23 Å and half at 6.13 Å, −15.6; all at 3.94 Å, none at 4.23 Å and none at 6.13 Å, −7.7; parallel, 0. With each relaxed and with the full k-points, this state lies 23 meV per Co below parallel spins. The list leaves out further states, from −7.7 up.", "Occupations of the d shells' natural orbitals, out of 1 for each spin, with U = 3.32 eV on Co: Co, majority 1.00 × 5 and minority 1.00 × 2, 0.10, 0.09, 0.03.", "These electrons may settle in several states, and this is the lowest that a search found in this cell. Their orbitals have less symmetry than the starting structure, and the atoms were free to follow.", "Band gap (PBE+U): 3.64 eV, direct. That is in the zone of the magnetic cell, which is twice as large as the crystal's primitive cell and folds its bands."]}, "run_times": {"this_calculation": ["PBE+U single point, 19 runs: from 7 s (12 atoms, 36 k-points, light settings) to 33 s (24 atoms, 18 k-points, spin-polarised, light settings) on 4 vCPUs, summing to 6.1 min.", "PBE+U search for the lowest filling of the orbitals, 3 runs (spin-polarised, light settings): from 40 s (24 atoms, 8 k-points) to 2.8 min (12 atoms, 36 k-points) on 4 vCPUs, summing to 5.7 min.", "PBE+U relaxation, 3 runs (12 atoms, 48 k-points, spin-polarised): from 14 s (2 steps) to 25 s (5 steps) on 4 vCPUs (Intel Xeon), summing to 61 s.", "PBE+U relaxation, 3 runs (spin-polarised): from 20 s (12 atoms, 200 k-points, 2 steps) to 4.7 min (24 atoms, 120 k-points, 5 steps) on 16 vCPUs, summing to 5.5 min.", "PBE+U single point with band energies, 2 runs (24 atoms, 120 k-points, spin-polarised): 53 s (bands at 31 k-points) and 84 s (bands at 105 k-points) on 16 vCPUs (AMD EPYC).", "Together these used 2.9 vCPU-hours."]}}